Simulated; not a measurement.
{"material": "amorphous Zr₀.₉Si₀.₁O₂ on Ga₂AsP", "family": "amorphous insulators on silicon, germanium and other cubic channels", "design": {"channel": "Ga2AsP", "host": "Zr", "guest": "Si", "share": 0.1, "nitrogen": 0}, "what": "one periodic stack of amorphous Zr₀.₉Si₀.₁O₂ and Ga₂AsP(001), with two interfaces", "formula": "Ga48Zr36As20O92P20Si4", "method": "A stack is periodic, with two abrupt interfaces on Ga₂AsP(001), and has no native oxide, interlayer, hydrogen or fixed charge. Both of the channel's faces end in Ga. The insulator has just enough extra anions to take the electrons of the faces' cut bonds. The channel is an unstrained, ordered cell of eight atoms, and not a random alloy. The insulator was melted and quenched between the faces by the learned potential PET-MAD, with every mass set to 25 u, under restraints that keep the channel whole, its back bonds free of anions, the anions apart and the film unpolarised. Then r²SCAN relaxed it for up to about eight steps at one k-point, with the channel's inner planes held, and lined up the two sides by the potentials at their atoms. The insulator's edges are medians over 6 cells of the glass alone, which PET-MAD quenched and r²SCAN relaxed. They are from PBE0 with 1/ε∞ of exact exchange, in one snapshot of PET-MAD's zero-point and 300 K vibrations. The channel's edges are HSE06's at r²SCAN's lattice, with the valence edge raised as spin–orbit coupling raises r²SCAN's. The code is our DFT code, but for the channel's lattice and spin–orbit shift and the glass's ε∞, which are VASP's.", "check_against_measurements": {"summary": "This method failed its check, against internal photoemission from one group on 12 channels and photoemission from seven groups on silicon. Between channels, a change in the insulator's conduction edge over the channel's valence edge was 0.68 eV off (root mean square), where 0.5 was allowed and predicting no change gives 0.70. A change of insulator was 0.69 eV off for electrons, against 0.64, and 0.87 for holes, against 0.92. Without silica, both were about twice as far off as predicting no change. Against internal photoemission, the conduction edges of insulators other than silica lay 0.5 eV too low on silicon, on average, and 0.5 eV too high on germanium. Barriers for holes were 0.7 eV too high on average, and Al₂O₃'s and HfO₂'s on silicon 0.9 to 2.3 eV too high. Nine of the alloy channels weren't compared, SiGe among them. The channel's gap, which the barrier for electrons subtracts, is unchecked, as are the density, the permittivity and the bonds.", "properties": {}}, "caveats": ["The potential feels no long-range field, and it sets where the ions near the interface end up, and so the interface's dipole. Melting eight pairs again in r²SCAN moved their mean barriers by up to 0.7 eV, and the standard errors leave that out.", "A stack has a gap if r²SCAN gives it over 0.3 eV at its one k-point. The others are averaged in, and the mean is unsound if they are the majority.", "By our own rule, a cell is partly crystallised if its cations' strongest Bragg peak is over half a perfect crystal's. Glassy ones have 0.15 to 0.4 of it, and some lie between.", "The hybrid's gaps of these glasses can miss those of real films by about 2 eV either way. Silica's is 9.9 eV against a measured 8.9 (Afanas'ev and Stesmans, 2000)."], "this_stack": {"electron_barrier_ev": 1.404, "hole_barrier_ev": 2.481, "r2scan_gap_at_one_k_point_ev": 2.116}, "mean_of_all_stacks": {"electron_barrier_ev": 1.263, "hole_barrier_ev": 2.621, "percent_with_a_gap": 100.0}, "partly_crystallised": false, "strongest_bragg_peak_of_the_cations": 0.204, "mean_atom_of_the_channel_faces": {"bonds_to_insulator_anions": 2.0, "bonds_to_insulator_cations": 0.062, "bonds_along_the_face": 0.0, "share_with_under_four_bonds": 0.0}, "largest_force_left_ev_angstrom": 0.104, "quench_ps": 13.8, "structure_from_learned_potential": {"lattice_angstrom": [[11.115, 0.0, 0.0], [0.0, 11.115, 0.0], [0.0, 0.0, 30.519]], "sites_fractional": [["Ga", 0.0173, 0.006, 0.4494], ["Ga", 0.2082, 0.235, 0.4579], ["Ga", 0.0134, 0.505, 0.4611], ["Ga", 0.2946, 0.7977, 0.4581], ["Ga", 0.5075, 0.0058, 0.4479], ["Ga", 0.7098, 0.2331, 0.458], ["Ga", 0.5222, 0.5078, 0.4564], ["Ga", 0.7838, 0.8033, 0.4613], ["P", 0.1223, 0.3799, 0.4111], ["As", 0.3683, 0.1377, 0.4114], ["P", 0.1401, 0.8763, 0.4098], ["As", 0.3857, 0.6355, 0.414], ["P", 0.6253, 0.3756, 0.4095], ["As", 0.8737, 0.1371, 0.413], ["P", 0.6373, 0.8803, 0.4092], ["As", 0.8804, 0.6376, 0.4175], ["Ga", 0.004, 0.2557, 0.3648], ["Ga", 0.2508, 0.0066, 0.3638], ["Ga", 0.008, 0.7491, 0.3663], ["Ga", 0.2508, 0.5052, 0.367], ["Ga", 0.5034, 0.253, 0.3642], ["Ga", 0.7529, 0.0081, 0.3643], ["Ga", 0.511, 0.7527, 0.3648], ["Ga", 0.7528, 0.5074, 0.3675], ["P", 0.125, 0.125, 0.3187], ["As", 0.375, 0.375, 0.3187], ["P", 0.125, 0.625, 0.3187], ["As", 0.375, 0.875, 0.3187], ["P", 0.625, 0.125, 0.3187], ["As", 0.875, 0.375, 0.3187], ["P", 0.625, 0.625, 0.3187], ["As", 0.875, 0.875, 0.3187], ["Ga", 0.0044, 0.0, 0.2732], ["Ga", 0.2456, 0.25, 0.2732], ["Ga", 0.0044, 0.5, 0.2732], ["Ga", 0.2456, 0.75, 0.2732], ["Ga", 0.5044, 0.0, 0.2732], ["Ga", 0.7456, 0.25, 0.2732], ["Ga", 0.5044, 0.5, 0.2732], ["Ga", 0.7456, 0.75, 0.2732], ["P", 0.125, 0.375, 0.2276], ["As", 0.375, 0.125, 0.2276], ["P", 0.125, 0.875, 0.2276], ["As", 0.375, 0.625, 0.2276], ["P", 0.625, 0.375, 0.2276], ["As", 0.875, 0.125, 0.2276], ["P", 0.625, 0.875, 0.2276], ["As", 0.875, 0.625, 0.2276], ["Ga", 0.0044, 0.25, 0.1821], ["Ga", 0.2456, 0.0, 0.1821], ["Ga", 0.0044, 0.75, 0.1821], ["Ga", 0.2456, 0.5, 0.1821], ["Ga", 0.5044, 0.25, 0.1821], ["Ga", 0.7456, 0.0, 0.1821], ["Ga", 0.5044, 0.75, 0.1821], ["Ga", 0.7456, 0.5, 0.1821], ["P", 0.125, 0.125, 0.1366], ["As", 0.375, 0.375, 0.1366], ["P", 0.125, 0.625, 0.1366], ["As", 0.375, 0.875, 0.1366], ["P", 0.625, 0.125, 0.1366], ["As", 0.875, 0.375, 0.1366], ["P", 0.625, 0.625, 0.1366], ["As", 0.875, 0.875, 0.1366], ["Ga", 0.0065, 0.0021, 0.0918], ["Ga", 0.2535, 0.2391, 0.0917], ["Ga", 0.0113, 0.4962, 0.0896], ["Ga", 0.2435, 0.7497, 0.0899], ["Ga", 0.506, 0.9992, 0.088], ["Ga", 0.7437, 0.2517, 0.0918], ["Ga", 0.5033, 0.5057, 0.0908], ["Ga", 0.7452, 0.7453, 0.089], ["P", 0.1405, 0.3637, 0.0471], ["As", 0.381, 0.1261, 0.0399], ["P", 0.1332, 0.8886, 0.0458], ["As", 0.3627, 0.6135, 0.0425], ["P", 0.6374, 0.39, 0.048], ["As", 0.8676, 0.1186, 0.0464], ["P", 0.619, 0.8634, 0.0397], ["As", 0.8809, 0.6238, 0.0437], ["Ga", 0.0022, 0.2464, 0.0077], ["Ga", 0.2748, 0.9749, 0.9932], ["Ga", 0.9953, 0.7764, 0.0056], ["Ga", 0.2766, 0.4553, 0.9922], ["Ga", 0.5036, 0.2843, 0.0042], ["Ga", 0.7626, 0.9764, 0.9995], ["Ga", 0.474, 0.7455, 0.9955], ["Ga", 0.7808, 0.4763, 0.9965], ["O", 0.0421, 0.2223, 0.7644], ["O", 0.9888, 0.9943, 0.8921], ["Zr", 0.6811, 0.1914, 0.9147], ["O", 0.4837, 0.6625, 0.9404], ["Zr", 0.6617, 0.649, 0.5454], ["Zr", 0.529, 0.4983, 0.9131], ["O", 0.2534, 0.613, 0.898], ["O", 0.5787, 0.3314, 0.8919], ["O", 0.3644, 0.8146, 0.6175], ["O", 0.9073, 0.916, 0.4818], ["Zr", 0.7947, 0.8362, 0.7911], ["Zr", 0.4489, 0.2667, 0.8466], ["O", 0.4947, 0.712, 0.5623], ["Zr", 0.137, 0.0964, 0.8951], ["Zr", 0.9966, 0.5422, 0.7925], ["O", 0.8593, 0.4298, 0.8312], ["Zr", 0.1947, 0.2118, 0.7968], ["O", 0.6394, 0.5628, 0.8614], ["O", 0.2321, 0.8055, 0.7584], ["Zr", 0.4457, 0.4325, 0.7474], ["O", 0.7408, 0.9001, 0.8557], ["O", 0.9233, 0.4124, 0.4966], ["Zr", 0.3412, 0.3867, 0.5471], ["O", 0.6643, 0.9005, 0.6536], ["Zr", 0.6375, 0.7218, 0.6961], ["O", 0.5347, 0.6005, 0.7433], ["O", 0.2689, 0.9894, 0.586], ["O", 0.8409, 0.5977, 0.558], ["O", 0.8211, 0.2065, 0.7316], ["Zr", 0.4129, 0.8713, 0.5533], ["Zr", 0.1731, 0.1241, 0.5519], ["O", 0.9722, 0.8671, 0.7975], ["O", 0.0793, 0.7164, 0.5654], ["O", 0.0215, 0.2579, 0.8621], ["O", 0.4906, 0.8353, 0.7186], ["O", 0.1318, 0.4327, 0.8101], ["O", 0.7888, 0.6819, 0.6562], ["Zr", 0.1488, 0.7381, 0.7007], ["Si", 0.8784, 0.2916, 0.8504], ["O", 0.621, 0.2145, 0.9719], ["O", 0.5518, 0.1152, 0.8761], ["O", 0.9902, 0.5209, 0.8938], ["Zr", 0.945, 0.6763, 0.6057], ["O", 0.6019, 0.2207, 0.6161], ["Zr", 0.1413, 0.8616, 0.8135], ["O", 0.7839, 0.8439, 0.7252], ["O", 0.207, 0.2888, 0.5158], ["O", 0.7577, 0.6111, 0.736], ["O", 0.2387, 0.0323, 0.9393], ["O", 0.7315, 0.8101, 0.5193], ["O", 0.6171, 0.7503, 0.7961], ["O", 0.0563, 0.1948, 0.9509], ["O", 0.129, 0.5921, 0.4905], ["O", 0.6404, 0.5875, 0.4873], ["O", 0.7407, 0.07, 0.5623], ["Zr", 0.5869, 0.166, 0.5479], ["Zr", 0.2703, 0.5416, 0.8327], ["Zr", 0.8154, 0.41, 0.547], ["O", 0.7402, 0.0253, 0.9405], ["O", 0.9144, 0.3792, 0.9809], ["O", 0.7001, 0.2922, 0.5152], ["Zr", 0.6844, 0.1715, 0.7693], ["O", 0.5423, 0.6137, 0.6519], ["Si", 0.9473, 0.2783, 0.7305], ["O", 0.8973, 0.0547, 0.6528], ["O", 0.4009, 0.022, 0.6617], ["O", 0.1591, 0.0435, 0.8269], ["O", 0.4148, 0.22, 0.5506], ["O", 0.4762, 0.3725, 0.6898], ["O", 0.09, 0.7132, 0.9635], ["Zr", 0.5659, 0.9683, 0.8373], ["O", 0.9957, 0.2878, 0.6809], ["O", 0.601, 0.1113, 0.4803], ["Zr", 0.8528, 0.8882, 0.6649], ["O", 0.6518, 0.4766, 0.5762], ["O", 0.2647, 0.6362, 0.6691], ["O", 0.0061, 0.0634, 0.5635], ["O", 0.8603, 0.8446, 0.5975], ["O", 0.4273, 0.4395, 0.4976], ["Si", 0.2993, 0.9368, 0.637], ["O", 0.7391, 0.4259, 0.6689], ["Zr", 0.8713, 0.5281, 0.6899], ["O", 0.3473, 0.3299, 0.7914], ["Zr", 0.382, 0.6222, 0.6204], ["O", 0.0039, 0.7815, 0.6634], ["O", 0.0296, 0.6266, 0.7353], ["O", 0.493, 0.8744, 0.8845], ["Zr", 0.0875, 0.6827, 0.9019], ["O", 0.8914, 0.7271, 0.9002], ["O", 0.9861, 0.5354, 0.6404], ["Zr", 0.4238, 0.7396, 0.7723], ["O", 0.3618, 0.8467, 0.9699], ["O", 0.1081, 0.6649, 0.8275], ["O", 0.263, 0.7707, 0.5177], ["O", 0.7861, 0.2012, 0.8266], ["O", 0.4281, 0.4035, 0.9687], ["O", 0.2639, 0.5682, 0.5637], ["Zr", 0.5764, 0.0531, 0.6459], ["O", 0.1874, 0.8383, 0.8801], ["Zr", 0.0239, 0.3625, 0.9258], ["Zr", 0.9794, 0.1964, 0.6251], ["O", 0.8797, 0.8706, 0.9771], ["O", 0.5194, 0.0002, 0.5766], ["O", 0.8799, 0.304, 0.5909], ["O", 0.8317, 0.3026, 0.9019], ["O", 0.4186, 0.4454, 0.6051], ["O", 0.5788, 0.1094, 0.7107], ["O", 0.4275, 0.9221, 0.7954], ["O", 0.7169, 0.5193, 0.9416], ["O", 0.3272, 0.5702, 0.7695], ["Zr", 0.3597, 0.7764, 0.9019], ["O", 0.1295, 0.0956, 0.4815], ["O", 0.4127, 0.9083, 0.4847], ["O", 0.6942, 0.9987, 0.7842], ["O", 0.2848, 0.1192, 0.7505], ["O", 0.2014, 0.9036, 0.6722], ["O", 0.5964, 0.39, 0.7833], ["Zr", 0.5866, 0.4045, 0.6371], ["O", 0.5083, 0.1428, 0.7954], ["O", 0.9206, 0.4188, 0.7452], ["O", 0.409, 0.4522, 0.8639], ["O", 0.1723, 0.4287, 0.9479], ["O", 0.836, 0.649, 0.8171], ["O", 0.2833, 0.2112, 0.8629], ["Si", 0.1778, 0.6563, 0.5341], ["Zr", 0.8503, 0.9049, 0.9083], ["Zr", 0.8129, 0.5691, 0.8837], ["O", 0.1485, 0.2253, 0.6019], ["Zr", 0.8579, 0.9544, 0.5475], ["O", 0.3726, 0.7071, 0.8362], ["Zr", 0.6711, 0.5679, 0.792], ["Zr", 0.4301, 0.0272, 0.74]]}, "structure_after_r2scan": {"lattice_angstrom": [[11.115, 0.0, 0.0], [0.0, 11.115, 0.0], [0.0, 0.0, 30.519]], "sites_fractional": [["Ga", 0.0109, 0.9959, 0.4498], ["Ga", 0.2011, 0.2238, 0.461], ["Ga", 0.0109, 0.4965, 0.4603], ["Ga", 0.292, 0.7907, 0.4576], ["Ga", 0.5044, 0.9978, 0.4472], ["Ga", 0.7088, 0.2224, 0.4569], ["Ga", 0.5188, 0.4976, 0.4553], ["Ga", 0.7785, 0.7932, 0.4591], ["P", 0.123, 0.3721, 0.4119], ["As", 0.3643, 0.1331, 0.4129], ["P", 0.1378, 0.871, 0.4097], ["As", 0.3846, 0.6308, 0.4138], ["P", 0.6243, 0.3676, 0.4088], ["As", 0.8727, 0.1308, 0.4126], ["P", 0.6346, 0.8748, 0.4079], ["As", 0.8784, 0.6304, 0.4168], ["Ga", 0.003, 0.2526, 0.3649], ["Ga", 0.2479, 0.0037, 0.3641], ["Ga", 0.0059, 0.7458, 0.3661], ["Ga", 0.2491, 0.502, 0.3673], ["Ga", 0.4995, 0.2485, 0.3643], ["Ga", 0.7501, 0.0051, 0.3638], ["Ga", 0.5079, 0.749, 0.3642], ["Ga", 0.7499, 0.5032, 0.3671], ["P", 0.125, 0.125, 0.3187], ["As", 0.375, 0.375, 0.3187], ["P", 0.125, 0.625, 0.3187], ["As", 0.375, 0.875, 0.3187], ["P", 0.625, 0.125, 0.3187], ["As", 0.875, 0.375, 0.3187], ["P", 0.625, 0.625, 0.3187], ["As", 0.875, 0.875, 0.3187], ["Ga", 0.0044, 0.0, 0.2732], ["Ga", 0.2456, 0.25, 0.2732], ["Ga", 0.0044, 0.5, 0.2732], ["Ga", 0.2456, 0.75, 0.2732], ["Ga", 0.5044, 0.0, 0.2732], ["Ga", 0.7456, 0.25, 0.2732], ["Ga", 0.5044, 0.5, 0.2732], ["Ga", 0.7456, 0.75, 0.2732], ["P", 0.125, 0.375, 0.2276], ["As", 0.375, 0.125, 0.2276], ["P", 0.125, 0.875, 0.2276], ["As", 0.375, 0.625, 0.2276], ["P", 0.625, 0.375, 0.2276], ["As", 0.875, 0.125, 0.2276], ["P", 0.625, 0.875, 0.2276], ["As", 0.875, 0.625, 0.2276], ["Ga", 0.0044, 0.25, 0.1821], ["Ga", 0.2456, 0.0, 0.1821], ["Ga", 0.0044, 0.75, 0.1821], ["Ga", 0.2456, 0.5, 0.1821], ["Ga", 0.5044, 0.25, 0.1821], ["Ga", 0.7456, 0.0, 0.1821], ["Ga", 0.5044, 0.75, 0.1821], ["Ga", 0.7456, 0.5, 0.1821], ["P", 0.125, 0.125, 0.1366], ["As", 0.375, 0.375, 0.1366], ["P", 0.125, 0.625, 0.1366], ["As", 0.375, 0.875, 0.1366], ["P", 0.625, 0.125, 0.1366], ["As", 0.875, 0.375, 0.1366], ["P", 0.625, 0.625, 0.1366], ["As", 0.875, 0.875, 0.1366], ["Ga", 0.0049, 0.0025, 0.0918], ["Ga", 0.2501, 0.242, 0.0908], ["Ga", 0.0072, 0.5005, 0.0903], ["Ga", 0.2432, 0.7494, 0.0893], ["Ga", 0.5034, 0.0012, 0.0872], ["Ga", 0.7401, 0.2524, 0.091], ["Ga", 0.4987, 0.5078, 0.0905], ["Ga", 0.7422, 0.7476, 0.0889], ["P", 0.1317, 0.3676, 0.0465], ["As", 0.372, 0.1253, 0.039], ["P", 0.1293, 0.8875, 0.0458], ["As", 0.3548, 0.6105, 0.041], ["P", 0.6235, 0.3857, 0.0471], ["As", 0.8641, 0.1165, 0.0462], ["P", 0.6152, 0.864, 0.0387], ["As", 0.8762, 0.6235, 0.0444], ["Ga", 0.9985, 0.2452, 0.0081], ["Ga", 0.2671, 0.972, 0.9918], ["Ga", 0.9907, 0.7755, 0.0056], ["Ga", 0.2461, 0.461, 0.9883], ["Ga", 0.4843, 0.2862, 0.0011], ["Ga", 0.758, 0.978, 0.9981], ["Ga", 0.4709, 0.7413, 0.9945], ["Ga", 0.7694, 0.4741, 1.0], ["O", 0.0589, 0.1924, 0.7611], ["O", 0.9858, 0.9996, 0.8911], ["Zr", 0.6603, 0.1881, 0.9135], ["O", 0.4772, 0.6575, 0.94], ["Zr", 0.6592, 0.6318, 0.5452], ["Zr", 0.4782, 0.4923, 0.9073], ["O", 0.2753, 0.5887, 0.8997], ["O", 0.5439, 0.3241, 0.895], ["O", 0.3623, 0.7957, 0.6144], ["O", 0.9002, 0.9041, 0.481], ["Zr", 0.7913, 0.8131, 0.7947], ["Zr", 0.445, 0.2514, 0.8409], ["O", 0.4945, 0.6953, 0.561], ["Zr", 0.1343, 0.0985, 0.8927], ["Zr", 0.9783, 0.5265, 0.7915], ["O", 0.8337, 0.405, 0.8182], ["Zr", 0.2118, 0.154, 0.7884], ["O", 0.6212, 0.5465, 0.8641], ["O", 0.2208, 0.7845, 0.7586], ["Zr", 0.4368, 0.4088, 0.7461], ["O", 0.7321, 0.8774, 0.8586], ["O", 0.9228, 0.4012, 0.4957], ["Zr", 0.3402, 0.3754, 0.5455], ["O", 0.6497, 0.8539, 0.655], ["Zr", 0.6317, 0.6884, 0.6977], ["O", 0.5354, 0.5712, 0.7445], ["O", 0.275, 0.9797, 0.5866], ["O", 0.8401, 0.5825, 0.5589], ["O", 0.8279, 0.1959, 0.7421], ["Zr", 0.4161, 0.8561, 0.5519], ["Zr", 0.161, 0.102, 0.5546], ["O", 0.9659, 0.8446, 0.8017], ["O", 0.0764, 0.7037, 0.5646], ["O", 0.9895, 0.252, 0.8635], ["O", 0.4813, 0.7996, 0.7169], ["O", 0.1161, 0.4271, 0.81], ["O", 0.7909, 0.6588, 0.6592], ["Zr", 0.1461, 0.7252, 0.701], ["Si", 0.8495, 0.2841, 0.8482], ["O", 0.5996, 0.2047, 0.9714], ["O", 0.5371, 0.1047, 0.8753], ["O", 0.9533, 0.5085, 0.8903], ["Zr", 0.9467, 0.6599, 0.6061], ["O", 0.603, 0.205, 0.6147], ["Zr", 0.1396, 0.8256, 0.818], ["O", 0.7745, 0.811, 0.7277], ["O", 0.2037, 0.2693, 0.5202], ["O", 0.7629, 0.5687, 0.7403], ["O", 0.2283, 0.0255, 0.9373], ["O", 0.7241, 0.7947, 0.5172], ["O", 0.6092, 0.7213, 0.7969], ["O", 0.0618, 0.2053, 0.9509], ["O", 0.1274, 0.5821, 0.4896], ["O", 0.6397, 0.5694, 0.4873], ["O", 0.7445, 0.0555, 0.5667], ["Zr", 0.5883, 0.1514, 0.5471], ["Zr", 0.2504, 0.5335, 0.8288], ["Zr", 0.8143, 0.3969, 0.5458], ["O", 0.7395, 0.0277, 0.9389], ["O", 0.891, 0.3633, 0.9821], ["O", 0.7015, 0.2775, 0.5144], ["Zr", 0.6779, 0.1481, 0.7688], ["O", 0.5393, 0.5903, 0.6517], ["Si", 0.9583, 0.2499, 0.7297], ["O", 0.8152, 0.0329, 0.6516], ["O", 0.423, 0.9942, 0.6589], ["O", 0.1659, 0.0088, 0.8289], ["O", 0.4239, 0.2144, 0.5493], ["O", 0.4791, 0.3508, 0.6891], ["O", 0.0913, 0.7012, 0.9676], ["Zr", 0.5606, 0.955, 0.8373], ["O", 0.9813, 0.2245, 0.6786], ["O", 0.6049, 0.0968, 0.4795], ["Zr", 0.836, 0.8559, 0.6675], ["O", 0.6488, 0.4604, 0.5747], ["O", 0.2608, 0.6202, 0.6686], ["O", 0.9959, 0.0269, 0.566], ["O", 0.8463, 0.8193, 0.5979], ["O", 0.4151, 0.4286, 0.4935], ["Si", 0.3096, 0.9206, 0.6364], ["O", 0.7384, 0.4038, 0.6667], ["Zr", 0.8706, 0.5026, 0.6892], ["O", 0.3381, 0.2915, 0.7821], ["Zr", 0.3777, 0.6058, 0.6202], ["O", 0.001, 0.7764, 0.6623], ["O", 0.0224, 0.6193, 0.7366], ["O", 0.4756, 0.8612, 0.8811], ["Zr", 0.0855, 0.6381, 0.9096], ["O", 0.8974, 0.7247, 0.9062], ["O", 0.9904, 0.5208, 0.6411], ["Zr", 0.4252, 0.7172, 0.7741], ["O", 0.3571, 0.8444, 0.9698], ["O", 0.0895, 0.6429, 0.833], ["O", 0.2615, 0.7602, 0.5172], ["O", 0.7544, 0.1815, 0.8335], ["O", 0.3947, 0.3994, 0.9655], ["O", 0.2624, 0.5567, 0.5628], ["Zr", 0.6121, 0.0292, 0.6422], ["O", 0.1673, 0.804, 0.8875], ["Zr", 0.9844, 0.3527, 0.9243], ["Zr", 0.9427, 0.1558, 0.6208], ["O", 0.8784, 0.8736, 0.9771], ["O", 0.5272, 0.982, 0.574], ["O", 0.8741, 0.2895, 0.5904], ["O", 0.8007, 0.3145, 0.8993], ["O", 0.4144, 0.429, 0.6044], ["O", 0.5944, 0.0811, 0.7083], ["O", 0.4381, 0.8993, 0.7913], ["O", 0.7156, 0.5336, 0.9475], ["O", 0.3237, 0.5505, 0.7687], ["Zr", 0.3438, 0.7692, 0.904], ["O", 0.1189, 0.0849, 0.4835], ["O", 0.4109, 0.8987, 0.4837], ["O", 0.6942, 0.9768, 0.7851], ["O", 0.2907, 0.0651, 0.7417], ["O", 0.2114, 0.8871, 0.6717], ["O", 0.5771, 0.3604, 0.7873], ["Zr", 0.5832, 0.3839, 0.6355], ["O", 0.5046, 0.1176, 0.7937], ["O", 0.9524, 0.3953, 0.7375], ["O", 0.3931, 0.4358, 0.8519], ["O", 0.1259, 0.4617, 0.9448], ["O", 0.8229, 0.6342, 0.8213], ["O", 0.2774, 0.1941, 0.8569], ["Si", 0.1769, 0.6455, 0.5333], ["Zr", 0.8533, 0.9031, 0.9082], ["Zr", 0.7888, 0.5849, 0.8909], ["O", 0.1174, 0.1946, 0.6035], ["Zr", 0.8455, 0.927, 0.5471], ["O", 0.329, 0.7134, 0.8325], ["Zr", 0.6676, 0.535, 0.7952], ["Zr", 0.4446, 0.9882, 0.7321]]}, "definitions": "The barrier for holes is the channel's valence edge less the insulator's, and that for electrons is the insulator's conduction edge less the channel's. By our own rule, the glass's valence edge passes over one filled level for every 20 anions, which in oxides usually puts it 0.2 to 0.7 eV under the highest, and with nitrogen can put it further. Its conduction edge passes over up to as many empty levels that are spread over fewer than ten atoms.", "run_times": ["r²SCAN and HSE06 on the channel's crystal in our DFT code (8 atoms): 49 s on 16 vCPUs (AMD EPYC).", "melt, quench and vibrations of the glass with PET-MAD, 6 runs (99 atoms): 1,009 to 1,249 s each on 4 vCPUs (Intel Xeon).", "r²SCAN relaxation of the glass in our DFT code, 6 runs (99 atoms): 98 to 351 s each on 16 vCPUs (AMD EPYC, Intel Xeon).", "levels of the glass in our DFT code, once with HSE06 and twice with dielectric-dependent PBE0, 6 runs (99 atoms): 183 to 368 s each on 16 vCPUs (AMD EPYC).", "melt and quench of the insulator on the channel with PET-MAD, 10 runs (220 atoms): 783 to 2,062 s each on 16 vCPUs (AMD EPYC, Intel Xeon).", "r²SCAN relaxation of the stack in our DFT code, 10 runs (220 atoms): 161 to 301 s each on 16 vCPUs (AMD EPYC)."]}